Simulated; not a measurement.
{"formula": "KCaIBr2", "space_group": "Cmcm", "property": "electric field gradients and quadrupole couplings", "method": {"name": "r²SCAN+rVV10", "program": "dft", "known_error": "In our tests on 74 crystals, 83 quadrupole couplings of various elements lay typically 10% from the measured ones, and within 25% four times in five, though small ones can be far off."}, "notes": ["The gradients are for atoms at rest. Vzz is the tensor's principal value of largest size. A coupling is the size of eQVzz/h, for the isotope's tabulated quadrupole moment Q (Stone, IAEA, INDC(NDS)-0833, 2021).", "Spin–orbit coupling is left out, which can move the gradients at and beside I. In our tests it moved some heavy elements' by next to nothing, and Bi's in Bi₂Se₃ by over half.", "The remaining notes are on the crystal's structure and ground state.", "The gap of a halide in r²SCAN+rVV10 is typically 25 to 35% too narrow, by our tests.", "With spin–orbit coupling a gap in r²SCAN+rVV10 is usually too narrow, so it needn't be nearer the real one than the gap without."], "structure": {"cell": {"a": 4.257, "b": 13.713, "c": 11.662}, "sites": [["K", "4c", 0, 0.2264, 0.25], ["Ca", "4a", 0, 0, 0], ["I", "4c", 0, 0.926, 0.25], ["Br", "8f", 0, 0.3638, 0.5554]], "relaxed_in": "r²SCAN+rVV10", "starting_structure": "a calculated one, made by putting other elements into a structure from the Materials Project or the Crystallography Open Database and relaxing it with the learned potential PET-OMat"}, "values": {"sites": {"K": {"Vzz_1e21_V_per_m2": 0.3, "asymmetry": 0.7, "isotope": "39K", "quadrupole_coupling_size_MHz": 0.442, "highest_NQR_line_MHz": 0.239}, "Ca": {"Vzz_1e21_V_per_m2": -0.75, "asymmetry": 0.39, "isotope": "43Ca", "quadrupole_coupling_size_MHz": 0.735, "highest_NQR_line_MHz": 0.155}, "I": {"Vzz_1e21_V_per_m2": -15.4, "asymmetry": 0.68, "isotope": "127I", "quadrupole_coupling_size_MHz": 257, "highest_NQR_line_MHz": 71.6}, "Br": {"Vzz_1e21_V_per_m2": -7.45, "asymmetry": 0.45, "Vzz_axis": "at 78° to its shortest bond (to Ca)", "isotope": "79Br", "quadrupole_coupling_size_MHz": 55.6, "highest_NQR_line_MHz": 28.7}}}, "ground_state": {"method": "r²SCAN+rVV10", "program": "dft", "energy_above_hull_meV_per_atom": 17, "magnetic_order": "none"}, "notes_on_the_results": {"notes": ["By Löwdin's projections, Br's p orbital along the axis of Vzz holds 1.91 electrons, and the two across it 1.84 each on average. These counts move charge from anions to cations, so they compare only between sites with like neighbours, and to about 0.03 electron. In our tests an imbalance of under 0.2 electron followed the gradient poorly."]}, "run_times": {"this_property": ["r²SCAN+rVV10 single point with electric field gradients (10 atoms, 108 k-points): 23 s on 4 vCPUs (Intel Xeon).", "r²SCAN+rVV10 single point (10 atoms, 108 k-points): 31 s on 4 vCPUs (Intel Xeon).", "Together these used 3.6 vCPU-minutes."]}}